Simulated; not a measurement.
{"formula": "RbPbPS4", "space_group": "P2_12_12_1", "property": "phonon spectrum", "method": {"name": "harmonic phonons by finite displacements in r²SCAN+rVV10", "program": "The DFT code for the forces and phonopy 4.13 for the interpolation, with our own scripts for the force constants and sums", "known_error": "In our tests of r²SCAN on insulators without moments, the highest optical frequency at Γ, without any longitudinal shift, was typically 1.3% from the measured one (91 crystals) and the entropy at 298 K 1.2% (62), with nine in ten within about 6 and 4%, but one soft polar mode was 30% too low."}, "notes": ["The force constants are from frozen waves at 8 distinct wavevectors, on a superlattice that is at least 12 Å across.", "The LO–TO splitting is from Born charges and ε∞ found by perturbation theory with r²SCAN.", "The optical frequencies at Γ are without the shift of the longitudinal modes.", "The sums over the modes are given whether or not the crystal survives to each temperature, and leave out anharmonicity and thermal expansion.", "An instability between the calculated wavevectors could be missed, as could a weak one to a uniform strain.", "The Debye temperature is that of a Debye spectrum with the same mean frequency, and can lie far from the usual one, which rests on the sound waves.", "Wavevectors q are in the reciprocal axes of the conventional cell.", "The vibrations are calculated without spin–orbit coupling, which can shift them with such heavy atoms.", "The remaining notes are on the crystal's structure and ground state.", "The gap in r²SCAN+rVV10 is typically 20 to 30% too narrow, by our tests.", "With spin–orbit coupling a gap in r²SCAN+rVV10 is usually too narrow, so it needn't be nearer the real one than the gap without."], "caution": "Some of these results are doubtful; see the notes after them.", "values": {"has_imaginary_modes": null, "highest_frequency_cm-1": 588, "optical_frequencies_at_gamma_cm-1": [8, 25, 32, 35, 38, 42, 43, 43, 45, 46, 46, 49, 50, 50, 56, 56, 61, 67, 68, 74, 81, 82, 86, 93, 94, 98, 100, 103, 104, 104, 106, 107, 109, 115, 121, 125, 128, 131, 131, 131, 134, 137, 138, 156, 157, 189, 190, 192, 193, 216, 216, 228, 228, 251, 251, 251, 251, 261, 261, 263, 264, 281, 282, 283, 284, 421, 421, 421, 422, 524, 525, 531, 537, 541, 542, 543, 544, 557, 564, 567, 572], "highest_longitudinal_frequency_at_gamma_cm-1": 587, "frequencies_at_zone_boundary_cm-1": {"q = (0, 0, 1/2)": [5, 5, 16, 16, 27, 27, 33, 33, 42, 42, 43, 43, 47, 47, 50, 50, 54, 54, 57, 57, 68, 68, 77, 77, 85, 85, 94, 94, 100, 100, 103, 103, 106, 106, 110, 110, 122, 122, 130, 130, 130, 130, 137, 137, 139, 139, 157, 157, 190, 190, 192, 192, 216, 216, 228, 228, 251, 251, 251, 251, 261, 261, 263, 263, 283, 283, 284, 284, 421, 421, 422, 422, 524, 524, 537, 537, 542, 542, 544, 544, 559, 559, 572, 572], "q = (1/2, 0, 0)": [25, 25, 30, 30, 30, 30, 39, 39, 42, 42, 47, 47, 50, 50, 52, 52, 54, 54, 62, 62, 76, 76, 82, 82, 86, 86, 89, 89, 98, 98, 106, 106, 107, 107, 112, 112, 122, 122, 124, 124, 130, 130, 131, 131, 136, 136, 154, 154, 188, 188, 200, 200, 208, 208, 221, 221, 250, 250, 251, 251, 271, 271, 274, 274, 280, 280, 286, 286, 421, 421, 422, 422, 521, 521, 534, 534, 543, 543, 545, 545, 570, 570, 587, 587], "q = (1/2, 0, 1/2)": [27, 27, 28, 28, 30, 30, 39, 39, 42, 42, 48, 48, 50, 50, 52, 52, 53, 53, 62, 62, 79, 79, 80, 80, 87, 87, 87, 87, 98, 98, 105, 105, 108, 108, 112, 112, 122, 122, 124, 124, 130, 130, 130, 130, 136, 136, 154, 154, 188, 188, 200, 200, 208, 208, 221, 221, 250, 250, 251, 251, 271, 271, 274, 274, 280, 280, 286, 286, 421, 421, 422, 422, 521, 521, 534, 534, 543, 543, 545, 545, 570, 570, 587, 587], "q = (1/2, 1/2, 0)": [29, 29, 29, 29, 40, 40, 44, 44, 45, 45, 46, 46, 52, 52, 54, 54, 71, 71, 72, 72, 80, 80, 81, 81, 91, 91, 93, 93, 95, 95, 95, 95, 106, 106, 109, 109, 119, 119, 121, 121, 139, 139, 139, 139, 147, 147, 147, 147, 197, 197, 197, 197, 211, 211, 211, 211, 256, 256, 257, 257, 271, 271, 271, 271, 276, 276, 276, 276, 419, 419, 419, 419, 527, 527, 528, 528, 550, 550, 554, 554, 568, 568, 574, 574], "q = (1/2, 1/2, 1/2)": [29, 29, 29, 29, 42, 42, 42, 42, 46, 46, 46, 46, 53, 53, 53, 53, 72, 72, 72, 72, 80, 80, 80, 80, 92, 92, 92, 92, 95, 95, 95, 95, 108, 108, 108, 108, 120, 120, 120, 120, 139, 139, 139, 139, 147, 147, 147, 147, 197, 197, 197, 197, 211, 211, 211, 211, 256, 256, 256, 256, 271, 271, 271, 271, 276, 276, 276, 276, 419, 419, 419, 419, 527, 527, 527, 527, 552, 552, 552, 552, 571, 571, 571, 571], "q = (0, 1/2, 0)": [31, 31, 35, 35, 37, 37, 41, 41, 41, 41, 42, 42, 46, 46, 47, 47, 71, 71, 76, 76, 77, 77, 86, 86, 88, 88, 90, 90, 95, 95, 97, 97, 107, 107, 109, 109, 115, 115, 119, 119, 132, 132, 136, 136, 156, 156, 157, 157, 191, 191, 191, 191, 223, 223, 223, 223, 252, 252, 252, 252, 265, 265, 266, 266, 275, 275, 276, 276, 419, 419, 419, 419, 526, 526, 527, 527, 549, 549, 557, 557, 558, 558, 569, 569], "q = (0, 1/2, 1/2)": [32, 32, 33, 33, 39, 39, 39, 39, 41, 41, 42, 42, 45, 45, 48, 48, 72, 72, 74, 74, 80, 80, 84, 84, 88, 88, 89, 89, 95, 95, 97, 97, 106, 106, 110, 110, 114, 114, 119, 119, 133, 133, 136, 136, 156, 156, 157, 157, 191, 191, 191, 191, 223, 223, 223, 223, 252, 252, 252, 252, 265, 265, 265, 265, 275, 275, 276, 276, 419, 419, 419, 419, 527, 527, 527, 527, 549, 549, 555, 555, 560, 560, 568, 568]}, "dispersion_cm-1": {"(ζ, 0, 0)": {"ζ = 0": [0, 0, 0, 8, 25, 32, 35, 38, 42, 43, 43, 46, 46, 47, 49, 50, 50, 56, 56, 61, 67, 68, 74, 81, 82, 86, 93, 98, 100, 103, 104, 104, 106, 106, 107, 115, 121, 125, 128, 131, 131, 131, 134, 137, 138, 145, 157, 158, 189, 190, 192, 193, 216, 216, 227, 229, 251, 251, 251, 251, 261, 263, 264, 270, 281, 283, 284, 285, 421, 421, 421, 422, 524, 525, 531, 540, 541, 542, 543, 544, 557, 567, 572, 587], "ζ = 1/4*": [11, 13, 21, 22, 28, 34, 39, 41, 42, 43, 43, 47, 48, 50, 51, 52, 52, 56, 60, 63, 70, 73, 75, 81, 82, 90, 94, 96, 97, 100, 105, 105, 108, 110, 113, 116, 118, 124, 125, 127, 127, 131, 131, 134, 135, 141, 155, 156, 188, 189, 196, 197, 211, 212, 222, 224, 250, 250, 251, 251, 268, 268, 274, 276, 277, 279, 286, 287, 420, 421, 422, 423, 522, 523, 533, 535, 542, 542, 544, 545, 566, 567, 582, 587], "ζ = 1/2": [25, 25, 30, 30, 30, 30, 39, 39, 42, 42, 47, 47, 50, 50, 52, 52, 54, 54, 62, 62, 76, 76, 82, 82, 86, 86, 89, 89, 98, 98, 106, 106, 107, 107, 112, 112, 122, 122, 124, 124, 130, 130, 131, 131, 136, 136, 154, 154, 188, 188, 200, 200, 208, 208, 221, 221, 250, 250, 251, 251, 271, 271, 274, 274, 280, 280, 286, 286, 421, 421, 422, 422, 521, 521, 534, 534, 543, 543, 545, 545, 570, 570, 587, 587]}, "(0, ζ, 0)": {"ζ = 0": [0, 0, 0, 8, 25, 32, 37, 38, 43, 43, 45, 46, 47, 48, 49, 50, 54, 56, 56, 61, 67, 74, 79, 82, 86, 93, 94, 96, 98, 102, 104, 104, 106, 107, 109, 109, 115, 121, 127, 128, 131, 131, 134, 134, 137, 145, 156, 157, 189, 190, 193, 193, 216, 217, 227, 228, 251, 251, 251, 254, 261, 261, 263, 266, 281, 282, 283, 284, 421, 421, 421, 422, 524, 526, 531, 537, 541, 542, 543, 557, 564, 564, 572, 572], "ζ = 1/4*": [17, 19, 24, 30, 32, 35, 36, 38, 39, 43, 46, 47, 48, 48, 50, 51, 60, 65, 67, 69, 72, 82, 82, 84, 85, 89, 90, 91, 98, 102, 102, 105, 106, 108, 110, 112, 112, 118, 119, 123, 127, 129, 130, 135, 147, 152, 156, 157, 190, 191, 192, 193, 219, 219, 226, 226, 252, 252, 253, 254, 261, 262, 263, 266, 277, 279, 280, 280, 420, 420, 420, 421, 525, 526, 529, 530, 545, 550, 552, 556, 561, 561, 570, 570], "ζ = 1/2": [31, 31, 35, 35, 37, 37, 41, 41, 41, 41, 42, 42, 46, 46, 47, 47, 71, 71, 76, 76, 77, 77, 86, 86, 88, 88, 90, 90, 95, 95, 97, 97, 107, 107, 109, 109, 115, 115, 119, 119, 132, 132, 136, 136, 156, 156, 157, 157, 191, 191, 191, 191, 223, 223, 223, 223, 252, 252, 252, 252, 265, 265, 266, 266, 275, 275, 276, 276, 419, 419, 419, 419, 526, 526, 527, 527, 549, 549, 557, 557, 558, 558, 569, 569]}, "(0, 0, ζ)": {"ζ = 0": [0, 0, 0, 8, 25, 32, 35, 38, 42, 43, 43, 45, 46, 47, 49, 50, 50, 56, 56, 61, 67, 68, 74, 81, 82, 87, 94, 94, 98, 100, 103, 104, 106, 106, 109, 110, 121, 125, 128, 131, 131, 131, 134, 137, 138, 141, 156, 158, 189, 190, 192, 193, 216, 216, 228, 228, 251, 251, 251, 251, 261, 262, 263, 264, 282, 283, 283, 284, 421, 421, 421, 422, 524, 525, 537, 537, 542, 542, 543, 544, 557, 564, 567, 575], "ζ = 1/4*": [2, 7, 9, 15, 22, 32, 33, 37, 42, 43, 43, 45, 46, 48, 48, 50, 52, 56, 56, 60, 67, 68, 75, 80, 83, 86, 94, 94, 99, 101, 103, 104, 105, 106, 109, 110, 121, 124, 129, 130, 130, 131, 135, 137, 138, 141, 156, 158, 190, 190, 192, 193, 216, 216, 228, 228, 251, 251, 251, 251, 261, 262, 263, 263, 282, 283, 284, 284, 421, 421, 422, 422, 524, 525, 537, 537, 542, 542, 544, 544, 557, 562, 569, 574], "ζ = 1/2": [5, 5, 16, 16, 27, 27, 33, 33, 42, 42, 43, 43, 47, 47, 50, 50, 54, 54, 57, 57, 68, 68, 77, 77, 85, 85, 94, 94, 100, 100, 103, 103, 106, 106, 110, 110, 122, 122, 130, 130, 130, 130, 137, 137, 139, 139, 157, 157, 190, 190, 192, 192, 216, 216, 228, 228, 251, 251, 251, 251, 261, 261, 263, 263, 283, 283, 284, 284, 421, 421, 422, 422, 524, 524, 537, 537, 542, 542, 544, 544, 559, 559, 572, 572]}}, "density_of_states": {"bin_width_cm-1": 40, "percent_of_modes": [8, 18, 18, 12, 5, 5, 13, 1, 0, 0, 5, 0, 0, 10, 5]}, "mean_frequency_cm-1": 204, "mean_frequency_by_element_cm-1": {"Rb": 65, "Pb": 57, "P": 404, "S": 225}, "debye_temperature_of_the_mean_frequency_K": 391, "widest_gap_cm-1": 132, "branch_groups": [{"branches": 48, "range_cm-1": [0, 158], "kinetic_energy_percent": {"S": 45, "Rb": 25, "Pb": 25}}, {"branches": 8, "range_cm-1": [188, 229], "kinetic_energy_percent": {"S": 98}}, {"branches": 12, "range_cm-1": [250, 287], "kinetic_energy_percent": {"S": 86, "P": 14}}, {"branches": 4, "range_cm-1": [419, 423], "kinetic_energy_percent": {"S": 99}}, {"branches": 12, "range_cm-1": [521, 588], "kinetic_energy_percent": {"P": 62, "S": 38}}], "zero_point_energy_meV_per_atom": 37.9, "vibrational_free_energy_meV_per_atom": {"50 K": 36, "100 K": 31, "200 K": 8, "298 K": -25, "600 K": -166, "1000 K": -412}, "vibrational_entropy_J_per_K_mol_atoms": {"50 K": 7.0, "100 K": 15.5, "200 K": 27.7, "298 K": 36.2, "600 K": 52.5, "1000 K": 65.0}, "isochoric_heat_capacity_J_per_K_mol_atoms": {"50 K": 9.3, "100 K": 15.0, "200 K": 20.1, "298 K": 22.2, "600 K": 24.2, "1000 K": 24.6}, "isochoric_specific_heat_at_298_K_J_per_g_K": 0.344, "mean_on_site_force_constant_N_per_m": {"Rb": 26, "Pb": 55, "P": 367, "S": 134}, "rms_displacement_along_one_axis_at_298_K_Å": null, "rms_displacement_along_one_axis_at_0_K_Å": null, "rms_displacement_by_axis_at_298_K_Å": null}, "structure": {"cell": {"a": 6.435, "b": 6.712, "c": 17.191}, "sites": [["Rb", "4a", 0.0114, 0.0045, 0.0423], ["Pb", "4a", 0.2117, 0.5262, 0.7302], ["P", "4a", 0.2191, 0.0114, 0.3476], ["S", "4a", 0.0438, 0.5062, 0.0866], ["S", "4a", 0.098, 0.7502, 0.8745], ["S", "4a", 0.1114, 0.2411, 0.8675], ["S", "4a", 0.1511, 0.0336, 0.2304]], "relaxed_in": "r²SCAN+rVV10", "starting_structure": "a measured one from the Crystallography Open Database"}, "ground_state": {"method": "r²SCAN+rVV10", "program": "dft", "energy_above_hull_meV_per_atom": 0, "magnetic_order": "none"}, "notes_on_the_results": {"notes": ["No mode is imaginary at the wavevectors that were calculated. Between them the interpolation dips to 6i cm⁻¹ in a few modes, which is probably its own error.", "The mode of 5 cm⁻¹ at q = (0, 0, 1/2) is within the calculation's noise of zero, and so might be imaginary.", "The zone's boundary is listed only where a wave doubles the cell. The softest mode there has 47% of its kinetic energy on Pb, 30% on S and 16% on Rb, and moves the atoms mostly along a.", "The displacements are unsettled and may be far off, and the sums at 50 to 200 K are less sure than the rest, since they rest on the longest waves, which the interpolation makes too soft.", "The dispersion's lines are in the reciprocal axes of the conventional cell, and run from Γ up to the wave that doubles the primitive cell. A point with * is interpolated, which is least sure for the lowest branches, and can make a real mode imaginary. At ζ = 0 the longitudinal modes have their shift for that direction. Here the interpolation may well make the lowest modes too soft."]}, "run_times": {"this_property": ["r²SCAN+rVV10 single point, 191 runs: from 12 s (28 atoms, 32 k-points) to 1.8 min (56 atoms, 16 k-points) on 16 vCPUs, summing to 1.7 h.", "r²SCAN DFPT permittivity and Born charges with their ground state (28 atoms, 24 k-points, further k-points of its own for the field's response): 49 s on 16 vCPUs (AMD EPYC).", "phonopy, phonon spectrum and thermal properties from given force constants (28 atoms): 4 s on 4 vCPUs (AMD EPYC).", "phonopy, phonon density of states from given force constants (28 atoms): 2 s on 4 vCPUs (AMD EPYC).", "phonopy, phonon dispersion from given force constants (28 atoms): 1 s on 4 vCPUs (AMD EPYC).", "Together these used 27 vCPU-hours."]}}